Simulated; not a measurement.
{"film": "Mo", "face": "Mo(110)", "precursor": "MoBr4", "co_reactants": ["SiH(CH3)3"], "about": "A calculated cycle of thermal atomic layer deposition (ALD), in growth on one face of the film itself, so it says nothing of nucleation on another material. Its values are calculated, and use a measurement only where they say so. The precursor and the process may never have been tried, and volatility wasn't calculated. * marks an adsorbed species, (g) a gas and (s) a solid. Formulas show which atoms are joined, and no multiple bonds.", "caveat": "In rev-vdW-DF2's tests of this slab with Cl, CO and an adatom, a finer k-mesh than the energies' moved an energy of adsorption by up to 0.03 eV (1.5%), a wider cell (where the site was the same) by 0.02 eV (0.8%), and more held layers by 0.02 eV (0.9%), where the percentages are of those energies' mean size.", "series": ["Thermal ALD on Mo(110) with SiH(CH3)3, in which the metal's precursor changes", "Thermal ALD on Mo(110) from MoBr4, in which the co-reactant changes", "Thermal ALD from MoBr4 and SiH(CH3)3, in which the film or its face changes"], "conditions": "MoBr4 at 10 Pa for 2 s, then SiH(CH3)3 at 100 Pa for 10 s, each followed by 5 s in vacuum.", "method": {"slab": "The slab was cut from the crystal at rev-vdW-DF2's lattice (a = 3.149 Å), and is 6.7 Å thick, with its lowest 50% of atoms held.", "dft": "Plane-wave PAW DFT in our DFT code. Each adsorbed fragment and each step was calculated alone on a slab about 11 to 14 Å wide. Learned potentials proposed poses and paths, and rev-vdW-DF2 gave the structures and the adsorbates' harmonic vibrations. r²SCAN+rVV10, optB88-vdW and RPBE are single points on those. optB88-vdW is close kin to rev-vdW-DF2, so their agreement shows little. RPBE has no dispersion, and can leave a molecule unbound on those structures, which acts as a false barrier to its landing, so its kinetics means little for bulky precursors.", "network": "The steps were listed by rule: the loss of each ligand, the scissions of small fragments, chosen transfers of H and of ligands, and the ways to volatile products. A step outside that list may be faster. A metal complex or silane that any of our cycles doses is taken only in the pose in which it lands, even where a step makes it on the face. Some have a form that is lower by 0.2 to about 2 eV, so such a step can be far too slow. No step here joins C* to C2*, which can matter. ", "rates": "Harmonic transition-state theory, on the adsorbates' own modes less a saddle's lowest, with those under 50 cm⁻¹ raised to that, and ideal gases with their full entropy. There's no tunnelling, and equivalent paths count once. Diffusion and a molecule's landing in its adsorbed state are assumed to have no barrier. An atom joins or leaves a solid, with no barrier, as a bare adatom. On a flat face a lone one usually lies well above the solid, so the last ligand may leave more easily at a real step or island. A metal atom can also do so with one of the face's O, as at a kink, and in a further run with one halogen. Either can give etching, which may or may not be real. Where DFT's layers of a compound film's own elements, or of Al or Zn, gather into islands, atoms also pass straight between those and the solids, which can speed etching as well as growth, though a step's values are a lone adatom's. Other atoms first have to leave theirs.", "simulation": "Our own mean-field rate equations, with 15 sites a nm² and nothing fitted to measurements, ran from the clean face for up to 100 cycles. Residues can go on building up for thousands, so even a growth that isn't marked as still changing may later fall, or stop. By-products never return, one with a metal, Si or B but no C or H leaves no faster than its vapour pressure in that functional allows (where it isn't also a reactant, and the calculated solids and 100 Pa of O2 can make it up; RPBE's is often many powers of ten above the others', and can give false etching), and the face keeps its structure. In a cycle, residues stay on top and block the face, and a solid that their chemical potentials favour is only noted. The precursor was also run by itself, on the steps that all its cycles on this face share, and once more with its metal's carbides, nitrides, oxides and phosphides free to grow and one atomic layer of the film within reach. Any carbon of its own can also become graphite, with no barrier, in a third such run, and in no other. In those three its own O, and its N except on a nitride, are crowded as its other fragments are. No other solid has a surface of its own, so the model can miss the growth of an oxide that ends a real window. The cycles ended sooner only where they repeated exactly, or were very slow to integrate. Any others are marked as still changing if their deposit varied by over 5% plus 0.005 atoms a nm² in the last 30, unless they swing. A swing's mean can depend on the time steps. Si or B that nothing takes up stays adsorbed, so its dose limits itself by assumption. Bare foreign adatoms that are under 1e-20 a site name no solid, unless the face also holds islands of them, or bare carbon chains.", "crowding": "A fragment's binding weakens as in DFT's layers of it, or of one with the same two or more atoms other than H, and steeply beyond the densest, which a small cell can make too sharp for a large ligand. Any other, and NH3, is raised by the layer's spreading pressure times its van der Waals footprint, and if it's volatile by at most its binding. Any attraction in DFT's layers is left out, unless single atoms gather into islands. A gas with a calculated vapour pressure counts as volatile above 1e-4 Pa, a sharp switch that can itself start or stop the growth. Only this cycle's own layers lend their curves, so another cycle on this face may crowd the same fragment differently. A molecule that may lie on top of the layer takes almost no room, so one that evaporates slowly can pile up past a layer. A metal complex's saddle is raised as its reactants are, and any other by the mean of its two sides. There are no hydrogen bonds between unlike species, so NH3 and H2O are hindered too much. In 5678 of our rev-vdW-DF2 calculations of a fragment or a saddle in a layer of another, made after this rule was chosen, the mean rise was 0.52 eV, and 0.80 eV by this rule, whose mean error was 0.50 eV (77% of the rises' mean size). 40% of those layers were of O, CO, Cl or F, and 75% on pure metals. A full layer can jam, since a step's products need their whole size in it, which can give a false lack of growth. Growth can be very sensitive to those sizes: making one residue 7% smaller cut one cycle's a hundredfold, and giving fragments that differ only in H their own sizes, in place of one, moved some onsets by over 200 K, in several functionals alike. The model also assumes that H crowds only H, that bare metal atoms crowd only each other, that a co-reactant's own O, N, halogen, Si, B, Al or Zn species crowd only each other (but for O beside a halide or oxide precursor), and that all the rest crowd each other. In DFT's layers those groups do crowd each other. The assumption stands in for a real layer's defects and for reactions on top of it, so the groups' amounts can add up to more than a real face holds. One further run has a single group."}, "checks_against_measurements": ["This model missed our pass mark against published processes (70% of each outcome right, and temperatures within 50 K, better than guessing their median and 75% in order). So did an earlier version, whose cases guided its changes. It ran at its own doses, on flat faces, and is fitted to no case, but wasn't built blind to any. Growth counted, self-limited or not, at any temperature that the paper tried, unless one foreign solid stayed favoured. The figures are rev-vdW-DF2's. Its new cases are too few for a pass. Of 6 processes that grew the metal, it grew it in 3, but all of those are just old cases with one more dose. In 6 that grew an oxide or a nitride, it grew no metal, but nothing else either. For 7 precursors, its temperatures of decomposition were a mean 219 K from the published ones (42% of the absolute temperature; +162 K with its sign), or 120 K (23%; +40 K) if their carbon can become graphite, against 85 K for guessing their median. Many of the published ones are only upper bounds, and one is disputed. On the old cases, which are no test of the changes, it grew the metal in 19 of the 24 that did (RPBE in 4, and rev-vdW-DF2 in 2 if every adsorbate crowds every other), and wrongly in 3 of the 11 that didn't. It was off by 78 K (16%; +58 K) in 18 lowest reported temperatures of growth, against 47 K for guessing, and by 267 K (50%; +255 K) in 8 of decomposition, or 126 K (24%; +37 K) with graphite, against 86 K. Temperatures outside 50 to 650 °C count as those ends, and without graphite 9 of the 15 precursors didn't decompose below 650 °C. Most of the processes that grew the metal burn the ligands of Ru, Rh or Ir, and none confirms the model's growth from a chloride, or of a silicide or an aluminide.", "Against the tabulated enthalpies of 26 whole reactions of 12 precursors (halides, carbonyls and RuO₄), for each molecule of precursor, the mean absolute error was 1.57 eV (47% of the mean size) in rev-vdW-DF2, 1.59 (47%) in r²SCAN+rVV10, 1.94 (57%) in optB88-vdW and 1.76 (52%) in RPBE. Every one was too far uphill in every method, so the methods' spread doesn't show this error. VASP repeated three of them in all but RPBE, and was a further 0.05 to 0.36 eV uphill (2% to 13% of the error). In rev-vdW-DF2, 93 differences between them of over 0.3 eV (5.1 on average) were 15% off, and 95% had the right sign. So rev-vdW-DF2 missed our pass mark (0.5 eV and 15%). For 3 that burn two precursors' ligands, the mean absolute error was 5.53 eV (8.9% of the mean size) in rev-vdW-DF2, 4.46 (7.1%) in r²SCAN+rVV10, 5.67 (9.1%) in optB88-vdW and 4.88 (7.8%) in RPBE. So rev-vdW-DF2 missed our pass mark (the same).", "Against 15 barriers of small molecules on Ru, Rh, Ir and NiAl, derived from measurements (three are those of functionals that match molecular beams, one of them RPBE), the mean absolute error was 0.41 eV (46% of the mean size) in rev-vdW-DF2, 0.50 (55%) in r²SCAN+rVV10, 0.35 (39%) in optB88-vdW and 0.16 (18%) in RPBE. On average rev-vdW-DF2 put the 7 from the gas 0.56 eV (77%) too low, the 5 splittings on the surface 0.29 eV (31%) too low and the 3 recombinations 0.28 eV (22%) too high. In rev-vdW-DF2, 29 differences between them of over 0.2 eV (0.87 on average) were 58% off, and 86% had the right sign. So rev-vdW-DF2 missed our pass mark (0.2 eV and 25%, with differences under 50% off and 85% right in sign). RPBE met it. Trends between faces are barely tested. No measured case had a halogen, a precursor or a large ligand, or was on Mo or a silicide.", "Against 9 binding energies of H, O and small molecules on Ru, Rh and Ir, derived from measurements, the mean absolute error was 0.33 eV (29% of the mean size) in rev-vdW-DF2, 0.49 (43%) in r²SCAN+rVV10, 0.33 (29%) in optB88-vdW and 0.29 (25%) in RPBE. In rev-vdW-DF2, all of them were too strong. RPBE's error is mostly that of NH₃ and two alkanes, which it binds too weakly or not at all. In rev-vdW-DF2, 7 differences between them of over 0.2 eV (0.61 on average) were 25% off, and 100% had the right sign. So rev-vdW-DF2 missed our pass mark (0.2 eV and 25%, with differences under 50% off and 85% right in sign). Trends between faces are barely tested. No measured case had a halogen, a precursor or a large ligand, or was on Mo or a compound."], "this_network": {"fragments": 56, "steps": {"with a saddle": 56, "with no saddle on their lowest proposed path": 6, "with an estimated top": 12, "dropped, since a fragment of theirs falls apart by itself": 11, "left out for want of a value": 3}, "layers": 10, "left_out": ["SiBr3CH3* → SiBr3* + CH3*", "SiBr* + H* → HBr* + Si*", "SiH2Br* → SiH2* + Br*"]}, "how_steps_are_given": "Each functional's list is the reaction energy and the barrier (electronic, in eV), and log10 of the rate constant per second at 200, 300 and 400 °C. All are for the bare face, and count from reactants that lie apart, so crowding changes them. A rate is the constant times each reactant's coverage, and a landing's is for one site at its dose's pressure. The bonds and the prefactor are rev-vdW-DF2's, and the prefactor goes with the electronic barrier at 300 °C. The lists of fastest steps rank only scissions, chosen transfers and desorption, and not additions or most other reverse steps, which may be faster.", "cycle": {"simulation": "rev-vdW-DF2's at 400 °C", "outcome": "no growth of Mo, with solid C favoured", "route": "A closed route for one unit of film, which doesn't run at any useful rate. It's pieced together from the commonest steps in any of that simulation's cycles, with a preference for taking up a co-reactant and for ordinary by-products.", "net": {"reaction": "MoBr4(g) + 4 SiH(CH3)3(g) → Mo(s) + 4 SiBr(CH3)3(g) + 2 H2(g)", "electronic energy, and free energy at 200, 300 and 400 °C with each gas at 1 bar, in eV": {"rev-vdW-DF2": [-3.17, -3.48, -3.53, -3.59], "r²SCAN+rVV10": [-2.97, -3.28, -3.33, -3.39], "optB88-vdW": [-2.92, -3.23, -3.28, -3.34], "RPBE": [-2.45, -2.76, -2.81, -2.87]}, "agreement": "The functionals agree on the sign at 300 °C, where they differ by up to 0.72 eV, or 22% of its mean size.", "by_other_methods": {"about": "Enthalpy at 298 K, partly from measurement. The gases and the solid's free atoms are in each method, in Gaussians, with rev-vdW-DF2's vibrations. The atoms condense by their elements' measured enthalpies of sublimation (CRC Handbook, 2000), and a compound forms from its elements in rev-vdW-DF2. It has no spin–orbit coupling, whose lowering of a heavy atom would put deposition further downhill. No rate or simulation uses it. Against the tabulated enthalpies of 12 reductions of gaseous halides and oxides by H₂, the mean absolute error was 0.46 eV (20% of the mean size) in ωB97M-V, 0.55 (23%) in ωB97M(2) and 0.35 (15%) in CCSD(T). So ωB97M-V missed our pass mark (0.5 eV and 15%). On the 26 reactions by which the slabs' methods were checked, the mean absolute error was 0.72 eV (21% of the mean size) in ωB97M-V, 0.85 (25%) in ωB97M(2) and 0.32 (9.4%) in CCSD(T). On the 3 that burn ligands, the mean absolute error was 1.68 eV (2.7% of the mean size) in ωB97M-V, 1.68 (2.7%) in ωB97M(2) and 0.32 (2.1%) in CCSD(T) (on the 1 that gave a value). No scored case had Rh or Ir.", "enthalpy_at_25_°C_eV": {"CCSD(T)": -4.22, "ωB97M-V": -4.39, "ωB97M(2)": -3.94}}}, "doses": [{"dose": "MoBr4", "sum": "MoBr4(g) → Mo(s) + 4 Br*", "steps": [{"step": "MoBr4(g) → MoBr4*", "rev-vdW-DF2": [-6.38, 0.0, 3.6, 3.6, 3.5], "r²SCAN+rVV10": [-6.63, 0.0, 3.6, 3.6, 3.5], "optB88-vdW": [-6.23, 0.0, 3.6, 3.6, 3.5], "RPBE": [-4.08, 0.0, 3.6, 3.6, 3.5]}, {"step": "MoBr4* → MoBr2* + 2 Br*, with no saddle by assumption", "note": "Many starts of MoBr4* fell apart as they relaxed on the learned potential PET-MAD, so the simulation lets it split and rejoin with no saddle, beside any path that has one. DFT didn't test that.", "reaction_energy_eV": {"rev-vdW-DF2": -0.76, "r²SCAN+rVV10": -0.69, "optB88-vdW": -0.8, "RPBE": -1.07}}, {"step": "MoBr2* → MoBr* + Br*", "rev-vdW-DF2": [-0.09, 0.23, 10.0, 10.5, 10.8], "r²SCAN+rVV10": [-0.15, 0.16, 10.8, 11.1, 11.3], "optB88-vdW": [-0.06, 0.29, 9.4, 9.9, 10.3], "RPBE": [-0.02, 0.43, 7.9, 8.7, 9.3], "bonds_at_the_saddle": "Mo–Br 3.33 Å", "log10_prefactor": 12.5}, {"step": "MoBr* → Mo* + Br*", "note": "Its lowest proposed path had no saddle. Any further barrier is the height of a pose on that path over the lowest one.", "rev-vdW-DF2": [-0.31, 0.0, 13.0, 13.1, 13.1], "r²SCAN+rVV10": [-0.32, 0.0, 13.0, 13.1, 13.1], "optB88-vdW": [-0.29, 0.0, 13.0, 13.1, 13.1], "RPBE": [-0.22, 0.0, 12.9, 12.8, 12.7], "log10_prefactor": 13.1}, {"step": "Mo* → Mo(s)", "reaction_energy_eV": {"rev-vdW-DF2": -1.12, "r²SCAN+rVV10": -1.18, "optB88-vdW": -1.03, "RPBE": -0.99}}]}, {"dose": "SiH(CH3)3", "sum": "4 SiH(CH3)3(g) + 4 Br* → 4 SiBr(CH3)3(g) + 2 H2(g)", "steps": [{"step": "SiH(CH3)3(g) → SiH(CH3)3*", "times": "4", "rev-vdW-DF2": [-0.42, 0.0, 5.0, 4.9, 4.9], "r²SCAN+rVV10": [-0.55, 0.0, 5.0, 4.9, 4.9], "optB88-vdW": [-0.48, 0.0, 5.0, 4.9, 4.9], "RPBE": [0.44, 0.44, -2.6, -1.7, -1.0]}, {"step": "SiH(CH3)3* → Si(CH3)3* + H*, with no saddle by assumption", "times": "4", "note": "Many starts of SiH(CH3)3* fell apart as they relaxed on the learned potential PET-MAD, so the simulation lets it split and rejoin with no saddle, beside any path that has one. DFT didn't test that.", "reaction_energy_eV": {"rev-vdW-DF2": -1.48, "r²SCAN+rVV10": -1.64, "optB88-vdW": -1.29, "RPBE": -1.11}}, {"step": "Si(CH3)3* + Br* → SiBr(CH3)3*", "times": "4", "rev-vdW-DF2": [1.74, 2.0, -7.9, -4.1, -1.4], "r²SCAN+rVV10": [1.93, 2.2, -10.0, -5.8, -2.9], "optB88-vdW": [1.6, 1.88, -6.6, -3.0, -0.5], "RPBE": [1.23, 1.64, -4.1, -0.9, 1.3], "bonds_at_the_saddle": "Si–Br 2.63 Å", "log10_prefactor": 13.5}, {"step": "SiBr(CH3)3* → SiBr(CH3)3(g)", "times": "4", "rev-vdW-DF2": [0.83, 0.83, 7.8, 9.2, 10.1], "r²SCAN+rVV10": [0.94, 0.94, 6.6, 8.2, 9.2], "optB88-vdW": [0.88, 0.88, 7.2, 8.7, 9.7], "RPBE": [-0.15, 0.0, 13.0, 13.1, 13.1], "log10_prefactor": 16.4}, {"step": "2 H* → H2*, with no saddle by assumption", "times": "2", "note": "Many starts of H2* fell apart as they relaxed on the learned potential PET-MAD, so the simulation lets it split and rejoin with no saddle, beside any path that has one. DFT didn't test that.", "reaction_energy_eV": {"rev-vdW-DF2": 1.01, "r²SCAN+rVV10": 1.13, "optB88-vdW": 0.99, "RPBE": 0.95}}, {"step": "H2* → H2(g)", "times": "2", "rev-vdW-DF2": [0.4, 0.4, 10.5, 11.1, 11.6], "r²SCAN+rVV10": [0.49, 0.49, 9.5, 10.3, 10.9], "optB88-vdW": [0.35, 0.35, 11.0, 11.6, 11.9], "RPBE": [0.21, 0.21, 12.6, 12.8, 13.0], "log10_prefactor": 14.7}]}]}, "competing_reactions": {"fastest_steps_of_each_reactant_and_ligand": {"MoBr4*": [{"step": "MoBr4* → MoBr2* + 2 Br*, with no saddle by assumption", "values": "as above"}, {"step": "MoBr4* → MoBr* + 3 Br*", "note": "Its top isn't a converged saddle, but is held where a learned potential's was. In DFT further bonds parted beyond its top. No minimum was found for MoBr3*, whose pieces stand for it.", "rev-vdW-DF2": [-0.85, 0.0, 12.1, 12.1, 12.1], "r²SCAN+rVV10": [-0.84, 0.0, 12.2, 12.1, 12.1], "optB88-vdW": [-0.86, 0.0, 12.1, 12.1, 12.1], "RPBE": [-1.09, 0.0, 12.1, 12.1, 12.1], "log10_prefactor": 12.1}, {"step": "MoBr4* + Si* → MoBr* + SiBr* + 2 Br*", "note": "Its top isn't a converged saddle, but is held where a learned potential's was. No minimum was found for MoBr3*, whose pieces stand for it.", "rev-vdW-DF2": [0.18, 1.58, -4.0, -1.1, 1.0], "r²SCAN+rVV10": [0.25, 1.76, -5.9, -2.6, -0.3], "optB88-vdW": [0.15, 1.57, -3.9, -1.0, 1.1], "RPBE": [-0.42, 1.52, -3.4, -0.5, 1.4], "log10_prefactor": 12.8}, {"step": "MoBr4* → MoBr4(g)", "rev-vdW-DF2": [6.38, 6.38, -49.0, -37.4, -29.2], "r²SCAN+rVV10": [6.63, 6.63, -51.6, -39.5, -31.0], "optB88-vdW": [6.23, 6.23, -47.4, -36.1, -28.1], "RPBE": [4.08, 4.08, -24.5, -17.1, -12.0], "log10_prefactor": 18.7}], "SiH(CH3)3*": [{"step": "SiH(CH3)3* → Si(CH3)3* + H*, with no saddle by assumption", "values": "as above"}, {"step": "SiH(CH3)3* → SiH(CH3)3(g)", "rev-vdW-DF2": [0.42, 0.42, 11.4, 12.1, 12.6], "r²SCAN+rVV10": [0.55, 0.55, 10.1, 11.0, 11.6], "optB88-vdW": [0.48, 0.48, 10.8, 11.6, 12.1], "RPBE": [-0.44, 0.0, 13.0, 13.1, 13.1], "log10_prefactor": 15.8}, {"step": "SiH(CH3)3* → Si(CH3)3* + H*", "note": "Its top isn't a converged saddle, but is held where a learned potential's was.", "rev-vdW-DF2": [-1.48, 0.17, 9.8, 10.1, 10.2], "r²SCAN+rVV10": [-1.64, 0.15, 10.0, 10.2, 10.4], "optB88-vdW": [-1.29, 0.22, 9.2, 9.6, 9.8], "RPBE": [-1.11, 0.32, 8.2, 8.7, 9.1], "log10_prefactor": 11.5}]}, "the_precursor_alone": {"about": "One dose and purge of the precursor on the clean face at 400 °C, in rev-vdW-DF2's simulation.", "gases_given_off_less_taken_up_per_nm2": {"MoBr4(g)": -1.8, "Br2(g)": 0.088}, "left_on_each_nm2": {"Br*": 7.2}, "one_of_its_routes": "MoBr4(g) → Mo(s) + 4 Br*", "steps": [{"step": "MoBr4(g) → MoBr4*", "values": "as above"}, {"step": "MoBr4* → MoBr2* + 2 Br*, with no saddle by assumption", "values": "as above"}, {"step": "MoBr2* → MoBr* + Br*", "values": "as above"}, {"step": "MoBr* → Mo* + Br*", "values": "as above"}, {"step": "Mo* → Mo(s)", "values": "as above"}]}, "by_thermodynamics": {"about": "Each reactant's most favourable overall reaction by itself or with the film, whatever its rate, among the calculated solids and this network's gases, by rev-vdW-DF2's free energy at 300 °C.", "MoBr4": {"reaction": "Mo(s) + MoBr4(g) → 2 MoBr2(s)", "electronic energy, and free energy at 200, 300 and 400 °C with each gas at 1 bar, in eV": {"rev-vdW-DF2": [-2.62, -1.41, -1.17, -0.94], "r²SCAN+rVV10": [-2.61, -1.39, -1.16, -0.92], "optB88-vdW": [-2.76, -1.55, -1.31, -1.08], "RPBE": [-1.09, 0.12, 0.36, 0.59]}, "agreement": "The functionals disagree on the sign at 300 °C, where they differ by up to 1.67 eV, or 167% of its mean size."}, "SiH(CH3)3": {"reaction": "9 Mo(s) + SiH(CH3)3(g) → Mo3Si(s) + 3 Mo2C(s) + 5 H2(g)", "electronic energy, and free energy at 200, 300 and 400 °C with each gas at 1 bar, in eV": {"rev-vdW-DF2": [-0.71, -3.59, -4.0, -4.42], "r²SCAN+rVV10": [-0.13, -3.01, -3.42, -3.84], "optB88-vdW": [-0.32, -3.21, -3.61, -4.04], "RPBE": [0.43, -2.45, -2.85, -3.28]}, "agreement": "The functionals agree on the sign at 300 °C, where they differ by up to 1.15 eV, or 33% of its mean size."}}, "decomposition_in_the_gas": {"method": "Single points in Gaussian bases in our DFT code, on PBE0-D3(BJ) structures, for the single steps that a search with the learned potential OrbMol-v2 found likeliest. Saddles have transition-state theory's rates, and bonds that break without one a ceiling, from rejoining at every collision. The rates are for 10 Pa of the vapour in 100 Pa of N2, and are forward ones alone, so less is lost where the products rejoin. Surfaces, chains and routes of several steps aren't counted, and can be far faster. Against 5 measured rates of silanes' and aluminium alkyls' eliminations at high pressure, the rates were off by a mean factor of 18.1 in ωB97M-V, 19.8 in PBE0-D3(BJ) and 86.0 in r²SCAN-D4. As free-energy barriers, in ωB97M-V, 8 differences between them of over 0.2 eV (0.68 on average) were 29% off, and 100% had the right sign. So ωB97M-V missed our pass mark (tenfold, with differences under 50% off and 85% right in sign). No transition metal's rate was checked, nor the slowing at low pressure. These rates aren't in the simulation.", "MoBr4": {"fastest_at_400_°C": "MoBr4 → MoBr3 + Br", "log10 of a ceiling on the calculated channels' forward rate per second at 200, 300 and 400 °C": {"ωB97M-V": [-12.1, -7.7, -4.7], "PBE0-D3(BJ)": [-14.4, -9.6, -6.3], "r²SCAN-D4": [-16.7, -11.4, -7.8], "ωB97M(2)": [-14.8, -9.8, -6.5], "CCSD(T)": [-13.7, -9.0, -5.8]}}, "SiH(CH3)3": {"fastest_at_400_°C": "SiH(CH3)3 → Si(CH3)2 + CH4", "log10 of the calculated channels' forward rate per second at 200, 300 and 400 °C": {"ωB97M-V": [-21.5, -15.3, -10.8], "PBE0-D3(BJ)": [-20.0, -14.0, -9.5], "r²SCAN-D4": [-19.3, -13.0, -8.4], "ωB97M(2)": [-22.0, -15.7, -11.0], "CCSD(T)": [-21.1, -14.9, -10.3]}}}}, "simulated_growth": {"about": "Simulated every 25 °C. Growth is the metal's atoms a nm² in the last cycle, and counts from 0.15. It's unlimited, as in chemical vapour deposition, if it's over 30 or if a dose of the precursor by itself still deposits over a quarter as much after 200 to 1,900 s of it, on the shared steps, which lack any traps or routes that this cycle's add. That deposit may then still be changing, by tenfold or more. What one reactant deposits otherwise is named at about that share, and etching is a net loss of the metal. Such rates assume an endless supply of gas. Self-limited growth needn't be saturated, since the cycle may clear the residues that stop a reactant by itself. A window is where growth is self-limited, the metal's share of the deposit is within 9 at.% of the film's, the precursor doesn't go on depositing with its residues, and no foreign solid is named. One is named only if it's favoured at the end of every dose (in unlimited growth, of the precursor's), among the elements and the incomplete set of compounds, nearly all binary, that were calculated. The face also has to hold over one atom a nm² of each of its foreign elements, even if only in whole ligands, so a solid may be favoured within a window too. Of several, the one that gains most for each of its atoms is named, though another may be more stable. All four functionals put every checked deposition from a halide, a carbonyl or RuO4 too far uphill, by about half of its enthalpy's mean size, so a lack of growth, or etching, may be false even where they agree.", "doubt": "Near or below the simulated amounts of C*, DFT's layers rebuild the face or react, so their saturation is unsure, and a real face may go on reacting.", "rev-vdW-DF2": {"outcomes": {"50 to 650 °C": "no growth of Mo, with solid C favoured"}, "°C": [100, 150, 200, 250, 300, 350, 400], "Mo in a cycle": [0, 0, 0, 0, 0, 0, 0], "Mo from the precursor alone": [0, 0, 0, 0, 0, 0.02, 0.054], "at_400_°C_where_the_cycles_give_no_growth": {"left_on_each_nm2": {"C2*": 6.7, "SiCH3*": 5.4, "Si*": 2.4, "C*": 0.85}}}, "r²SCAN+rVV10": {"outcomes": {"50 to 650 °C": "no growth of Mo, with solid C favoured"}, "°C": [100, 150, 200, 250, 300, 350, 400], "Mo in a cycle": [0, 0, 0, 0, 0, 0, 0], "Mo from the precursor alone": [0, 0, 0, 0, 0, 0, 0], "at_400_°C_where_the_cycles_give_no_growth": {"left_on_each_nm2": {"C2*": 7.0, "SiCH3*": 3.1, "SiBr*": 2.5, "Si*": 2.2}}}, "optB88-vdW": {"outcomes": {"50 to 650 °C": "no growth of Mo, with solid C favoured"}, "°C": [100, 150, 200, 250, 300, 350, 400], "Mo in a cycle": [0, 0, 0, 0, 0, 0, 0], "Mo from the precursor alone": [0, 0, 0, 0, 0, 0.0088, 0.022], "at_400_°C_where_the_cycles_give_no_growth": {"left_on_each_nm2": {"C2*": 6.6, "SiCH3*": 4.8, "Si*": 3.3, "C*": 1.0}}}, "RPBE": {"outcomes": {"50 to 100 °C": "no growth of Mo", "125 to 650 °C": "no growth of Mo, with solid C favoured"}, "°C": [100, 150, 200, 250, 300, 350, 400], "Mo in a cycle": [0, 0, 0.015, 0.052, 0, 0, 0], "Mo from the precursor alone": [0, 0, 0, 0, 0, -0.1, -1.0], "at_400_°C_where_the_cycles_give_no_growth": {"left_on_each_nm2": {"C2*": 6.9, "SiCH3*": 6.4, "C*": 0.56, "Si*": 0.35}}}, "rev-vdW-DF2, if every adsorbate crowds every other": {"50 to 125 °C": "no growth of Mo, with solid MoBr2 favoured", "150 to 425 °C": "no growth of Mo", "450 to 525 °C": "unlimited growth", "550 to 650 °C": "unlimited growth, with solid C favoured"}, "rev-vdW-DF2, if a metal atom can join or leave the film with one halogen, as at a kink": {"50 to 650 °C": "no growth of Mo, with solid C favoured"}}, "one_simulated_cycle": {"about": "Cycle 100 of rev-vdW-DF2's simulation at 400 °C, on each nm². Only the largest amounts are given.", "doses": [{"dose": "MoBr4", "gases_given_off_less_taken_up": {}, "left_after_its_purge": {"C2*": 6.7, "SiCH3*": 5.4, "Si*": 2.4, "C*": 0.85, "SiBr*": 0.07}}, {"dose": "SiH(CH3)3", "gases_given_off_less_taken_up": {"CH3(g)": 0.0086}, "left_after_its_purge": {"C2*": 6.7, "SiCH3*": 5.4, "Si*": 2.4, "C*": 0.85, "SiBr*": 0.07}}]}, "simulated_window_up_to_400_°C": {"rev-vdW-DF2": "none", "r²SCAN+rVV10": "none", "optB88-vdW": "none", "RPBE": "none", "agreement": "No functional has one.", "rev-vdW-DF2, if every adsorbate crowds every other": "none", "rev-vdW-DF2, if the steps whose tops weren't found have no barrier": "none", "rev-vdW-DF2, if a metal atom can join or leave the film with one halogen, as at a kink": "none"}}